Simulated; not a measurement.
{"film": "amorphous In₂O₃ (in cells of 150 atoms)", "defect": "one added H", "series": "Added H atoms in amorphous In₂O₃ (in cells of 150 atoms), from site to site", "method": "Plane-wave PAW DFT in our DFT code, at the one k-point (¼, ¼, ¼) and at the film's own fixed lattice. r²SCAN found the structures, with the middle of a smooth cutoff at 330 eV in the searches and then at 540 eV. HSE06, DD-PBE0 and HISS are single points at those structures, at 510 eV. DD-PBE0 has 1/ε∞ = 0.238 of exact exchange, by the film's calculated ε∞, and HISS is a double range-separated hybrid. An even number of electrons was relaxed without spin, and then tested for a lower magnetic state in r²SCAN, but in the hybrids only at saddles with a narrow gap. \"HSE06, relaxed\" is no single point, but has each structure converged again in HSE06. At each charge DFT relaxed starting structures about the site, and for a full shell that stayed there a learned potential proposed more. The lowest form at the site was taken, which needn't be the lowest in the cell. Where hops were searched, it then settled, step by step, into any lower minimum that it reaches with its electrons kept, either over less than 0.2 eV or, if that minimum is no hop away, by a way no higher than its lowest hop. Values are for the settled form unless they say otherwise. H was searched throughout one sphere, of radius 3.5 Å about an O, so its forms lie at different places. At +1 it's a hydroxyl. At −1 it was searched as H⁻ on metal, and separately as a hydroxyl beside two electrons that metals trap within 4.2 Å of the H, and a level takes the lower of those in each method unless it says otherwise. That second search mostly began by drawing two metals together as the O between them made way, or by making room for a lone pair on any Sn, Sb or Ge. It had no learned potential, hops or settling, so how fast its form arises is unknown, and charge 0 wasn't started from it. A hop moves an O or H by over 1.5 Å to another site, or changes what an H is bonded to. It keeps any trapped electrons at every minimum and saddle on its way, and in r²SCAN has a barrier back of at least 0.15 eV. Its barrier is r²SCAN's highest saddle over the start, with no zero-point energy or correction for images. Where it has several, those within 0.1 eV of that one were tested too, and some lower ones, as where its prefactor is large. Its rate adds the waiting time over any of them that lengthens the wait by a quarter or more in some method. An untested one may still be the slowest. A rate is along that one way, and counts no time in any minimum but the start. A hop's end may fall further. A single hop may be undone, so these aren't the activation energies of diffusion. Climbing-image nudged elastic bands (NEBs) ran towards the likeliest neighbouring minima. A saddle was sought at each hump, and any that converged was relaxed down both sides, until saddles, or NEBs with no hump, joined the two ends, or a few rounds had run. The lowest hops found are given, with each sort of end in turn. Rates are from harmonic transition-state theory with quantum modes and no thermal expansion, times Skodje and Truhlar's tunnelling factor for a parabolic barrier. A prefactor is one saddle's rate divided by exp(−barrier/kT), so it includes the zero-point energy, which the barrier leaves out. Every method's rate has r²SCAN's prefactor, in which any other mode within 15 cm⁻¹ of zero counts as 15. The modes are the whole cell's, at the lower cutoff. Structures and charges are r²SCAN's. A metal counts as bonded to O and to H within 2.65 and 2.45 Å for In. A bond to O is broken or made if it passes that by 0.15 Å on both sides. Coordinates are in Å from the O, the vacant site, the H or the middle of two H.", "film's_making": "The film is modelled by 6 cubic and periodic cells of 150 atoms, with no surface and no hydrogen of their own. They're fully oxidised (In at +3), so no cation dopes them, and they have no carriers. A learned potential cooled each from a melt, at 30 K/ps from 1,900 to 700 K, at no pressure. 6 more of this film's cells were dropped for beginning to crystallise. r²SCAN relaxed the cells to zero pressure, though a cube keeps a shear stress, mostly of 1 to 2 GPa, and aged them: it put a vacancy (neutral, and +2) or a proton at each O, or a hydride beside each metal atom, relaxed, undid that and relaxed again, and kept forms that were over 0.04 eV lower with no O–O or metal–metal bond. A wider search can still find lower ones. A sputtered or ALD film isn't made so, and its structure may differ.", "known_errors": "A random sample of defects was repeated, across some tens of amorphous oxides of In or Sn with various other cations. At the same structures, 55 r²SCAN barriers differed in VASP by 0.04 eV (root mean square; 5% of their mean). Against the RPA at the same structures, 227 barriers differed by 14% of their mean in r²SCAN, 8% in HSE06, 7% in DD-PBE0 and 18% in HISS (root mean squares). On average r²SCAN's were 7% lower, and HISS's 7% higher. The following tests are of the same methods in amorphous In–Ga–Zn oxides, and not in this film. At 34 sites r²SCAN's search was repeated with twice the effort and another seed. Of their 50 lowest barriers, 37 stayed within 0.05 eV. The rest moved by a median of 24%, and three several-fold, mostly as the defect began in another form. At the full cutoff and with opposite finite differences, 12 hops' r²SCAN prefactors moved by 0.08 of a decade (root mean square; 20%), but the harmonic approximation itself wasn't tested. Converged again in cells eight times as large, in r²SCAN at the lower cutoff, 61 barriers moved by 0.10 eV (root mean square; 12% of their mean), and most where the defect rearranges the film widely. Nine more had saddles whose filled level lay over r²SCAN's conduction edge or within 0.3 eV of it, and at least four of those ionised. Even with their electrons kept at the defect, the nine fell by 25% on average (17% in HSE06 at those structures), and two by over 75%. ", "lab_check": "Nothing that this method gives for defects in this film has been checked against measurements. Against six measured amorphous oxides with Sn or Mg, HSE06's gaps were on average 31% too narrow, and HISS's and DD-PBE0's 12 and 15% off (root mean squares). What follows is of the same method in oxides of In, Ga and Zn alone. We found no measurement of single hops in a film, or of H⁻'s, so only H⁺'s long-range diffusion was tested. For H⁺ in crystalline In₂O₃, HSE06's diffusivity at 450 °C was 6 times the measured one, within our bar of 30 times, but its activation energy was 44% (0.21 eV) too high, which misses our bar of 25%. In amorphous InGaZnO₄, HSE06's diffusivity (a geometric mean of eight cells) was off from four measured ones by a factor of 12 (from the logarithms' root mean square), within the bar of 30, being about 12 times too low at 100 °C and 19 times too high at 400. Its activation energy was 54% (0.44 eV) over the slope through those four, which misses the bar of 25%, and the other methods' were 46 to 68% over. The search was widened after the first comparison, in which HSE06 had a factor of 14 and 61%. The four are from one study, by way of a later paper's figure, of films rich in H whose ratio we took to be 1:1:1, and don't lie on one line: deuterium's slope up to 200 °C is 0.89 eV, and H's from 300 °C is 1.29. In crystalline ZnO, where we set no bar as measured slopes disagree, HSE06's diffusivity at 300 °C was about 85 times two measured ones, which traps may lower. Models of films' anneals and transistors' drift that were built on like calculations have missed their tests against measurements.", "cell": {"atoms": "In60 O90", "side_Å": 12.49, "film's_density_g/cm³": 7.01}, "site": "cell 5, site 123, an O that was chosen at random, apart from its cell's others", "charges": [{"charge": "+1", "start": {"hydrogen_is": "a hydroxyl", "hydrogen": [{"nearest_O_Å": 0.979, "next_O_Å": 2.14, "between_those_O_Å": 3.05, "nearest_O's_metals": "In at 2.20 Å (6 O), In at 2.24 Å (6 O), In at 2.33 Å (6 O)", "Bader_charge_e": 0.6}]}, "search": "18 relaxations at neighbouring places, 28 NEBs and 28 saddles", "hops": [{"hop": "the proton moves to another O", "saddles_on_the_way": 1, "H_moves_Å": [1.14], "film's_change": {"furthest_move": "In by 0.21 Å"}, "saddle": {"its_unstable_mode_moves_most": "H", "hydrogen": [{"nearest_O_Å": 1.247, "next_O_Å": 1.26, "between_those_O_Å": 2.5, "nearest_O's_metals": "In at 2.15 Å (6 O), In at 2.17 Å (5 O), In at 2.37 Å (6 O)", "Bader_charge_e": 0.61}], "atoms_within_3.5_Å_of_the_moving_H_xyz": "H 0.00 0.00 0.00; O -0.48 1.10 -0.33; O 0.51 -1.10 0.33; In -0.60 1.73 1.72; O -1.49 -0.29 2.08; O 0.69 -0.35 -2.48; In -1.34 -2.07 0.88; O -2.30 -1.12 -0.67; In 0.93 1.88 -1.78; In 2.06 -1.40 -1.20; In -1.33 -0.87 -2.48; O 1.55 1.71 1.90; O 2.73 0.90 -1.17; In 1.77 -1.89 2.04; In -2.73 1.73 -0.73; O 3.14 -1.12 0.63", "imaginary_wavenumber_cm⁻¹": 1151}, "end": {"hydrogen_is": "a hydroxyl", "hydrogen": [{"nearest_O_Å": 0.982, "next_O_Å": 2.02, "between_those_O_Å": 2.98, "nearest_O's_metals": "In at 2.20 Å (6 O), In at 2.25 Å (6 O), In at 2.28 Å (6 O)", "Bader_charge_e": 0.6}]}, "end_over_the_start_eV": {"r²SCAN": 0.0, "HSE06": 0.0, "DD-PBE0": 0.0, "HISS": -0.01, "HSE06, relaxed": 0.0}, "barrier_eV": {"r²SCAN": 0.32, "HSE06": 0.38, "DD-PBE0": 0.38, "HISS": 0.5, "HSE06, relaxed": 0.39}, "barrier's_range_across_methods": {"eV": 0.18, "percent_of_their_mean": 47}, "zero-point_change_eV": -0.14, "rates": {"100 °C": {"prefactor_THz": 740.0, "log10_of_the_rate_per_second": {"r²SCAN": 10.6, "HSE06": 9.7, "DD-PBE0": 9.8, "HISS": 8.1, "HSE06, relaxed": 9.6}, "range_in_decades": 2.5, "H's_rate_over_D's": 5.8}, "250 °C": {"prefactor_THz": 160.0, "log10_of_the_rate_per_second": {"r²SCAN": 11.1, "HSE06": 10.5, "DD-PBE0": 10.6, "HISS": 9.4, "HSE06, relaxed": 10.4}, "range_in_decades": 1.8, "H's_rate_over_D's": 3.4}, "400 °C": {"prefactor_THz": 74.0, "log10_of_the_rate_per_second": {"r²SCAN": 11.5, "HSE06": 11.0, "DD-PBE0": 11.0, "HISS": 10.1, "HSE06, relaxed": 11.0}, "range_in_decades": 1.4, "H's_rate_over_D's": 2.6}}}, {"hop": "the proton moves to another O", "saddles_on_the_way": 2, "H_moves_Å": [4.03], "film's_change": {"furthest_move": "In by 0.98 Å", "move_over_0.5_Å": "1 In", "bonds_broken": "2 In–O", "bonds_made": "1 In–O"}, "saddle": {"its_unstable_mode_moves_most": "H", "hydrogen": [{"nearest_O_Å": 1.191, "next_O_Å": 1.24, "between_those_O_Å": 2.42, "nearest_O's_metals": "In at 2.17 Å (6 O), In at 2.18 Å (6 O), In at 2.19 Å (6 O)", "Bader_charge_e": 0.61}], "atoms_within_3.5_Å_of_the_moving_H_xyz": "H 0.00 0.00 0.00; O -0.87 0.81 -0.13; O 0.84 -0.91 -0.14; In -1.01 -2.11 0.22; In 0.68 2.34 -0.25; O 0.82 1.12 -2.22; In -1.25 0.50 -2.26; In 2.05 -0.48 -1.86; O -1.35 -0.06 2.54; O -1.17 -1.81 -1.92; In 2.04 -1.74 1.43; In -2.31 1.67 1.24; O -2.88 -1.27 0.20; O 2.68 1.72 0.05; O 1.90 0.03 2.58; O 0.72 2.53 1.96; O 0.11 -2.69 1.89", "imaginary_wavenumber_cm⁻¹": 798}, "end": {"hydrogen_is": "a hydroxyl", "hydrogen": [{"nearest_O_Å": 0.998, "next_O_Å": 1.72, "between_those_O_Å": 2.65, "nearest_O's_metals": "In at 2.15 Å (5 O), In at 2.24 Å (6 O), In at 2.33 Å (6 O)", "Bader_charge_e": 0.61}]}, "end_over_the_start_eV": {"r²SCAN": 0.87, "HSE06": 0.82, "DD-PBE0": 0.82, "HISS": 0.83, "HSE06, relaxed": 0.82}, "barrier_eV": {"r²SCAN": 1.02, "HSE06": 1.06, "DD-PBE0": 1.06, "HISS": 1.21, "HSE06, relaxed": 1.07}, "barrier's_range_across_methods": {"eV": 0.18, "percent_of_their_mean": 17}, "zero-point_change_eV": -0.14, "rates": {"100 °C": {"prefactor_THz": 1500.0, "log10_of_the_rate_per_second": {"r²SCAN": 1.3, "HSE06": 0.8, "DD-PBE0": 0.8, "HISS": -1.1, "HSE06, relaxed": 0.7}, "range_in_decades": 2.5, "H's_rate_over_D's": 3.6}, "250 °C": {"prefactor_THz": 560.0, "log10_of_the_rate_per_second": {"r²SCAN": 4.9, "HSE06": 4.5, "DD-PBE0": 4.5, "HISS": 3.1, "HSE06, relaxed": 4.4}, "range_in_decades": 1.8, "H's_rate_over_D's": 2.6}, "400 °C": {"prefactor_THz": 320.0, "log10_of_the_rate_per_second": {"r²SCAN": 6.8, "HSE06": 6.5, "DD-PBE0": 6.6, "HISS": 5.5, "HSE06, relaxed": 6.5}, "range_in_decades": 1.4, "H's_rate_over_D's": 2.2}}}, {"hop": "the proton moves to another O", "saddles_on_the_way": 2, "at_the_highest": "H turns on its O", "H_moves_Å": [3.51], "film's_change": {"furthest_move": "O by 0.46 Å"}, "saddle": {"its_unstable_mode_moves_most": "H", "hydrogen": [{"nearest_O_Å": 0.963, "next_O_Å": 2.21, "between_those_O_Å": 2.93, "nearest_O's_metals": "In at 2.16 Å (6 O), In at 2.17 Å (6 O)", "Bader_charge_e": 0.53}], "atoms_within_3.5_Å_of_the_moving_H_xyz": "H 0.00 0.00 0.00; O 0.66 -0.15 0.68; In -2.09 0.38 0.41; O -1.00 1.85 -0.68; O -1.57 -0.77 -1.42; In 2.21 0.46 -0.72; In -0.32 -2.44 -1.23; In 0.37 0.09 2.81; O 1.10 0.55 -2.58; O 1.70 -1.95 -1.27; O -1.28 -2.67 0.56; In -1.18 1.03 -2.62; O -1.73 0.58 2.50; O 2.19 2.28 0.37; In 0.45 3.27 1.10", "imaginary_wavenumber_cm⁻¹": 582}, "end": {"hydrogen_is": "a hydroxyl", "hydrogen": [{"nearest_O_Å": 0.979, "next_O_Å": 1.99, "between_those_O_Å": 2.94, "nearest_O's_metals": "In at 2.14 Å (6 O), In at 2.23 Å (6 O), In at 2.34 Å (6 O)", "Bader_charge_e": 0.58}]}, "end_over_the_start_eV": {"r²SCAN": 0.44, "HSE06": 0.34, "DD-PBE0": 0.35, "HISS": 0.24, "HSE06, relaxed": 0.35}, "barrier_eV": {"r²SCAN": 1.13, "HSE06": 1.1, "DD-PBE0": 1.1, "HISS": 1.1, "HSE06, relaxed": 1.09}, "barrier's_range_across_methods": {"eV": 0.04, "percent_of_their_mean": 4}, "zero-point_change_eV": -0.02, "rates": {"100 °C": {"prefactor_THz": 42.0, "log10_of_the_rate_per_second": {"r²SCAN": -1.7, "HSE06": -1.2, "DD-PBE0": -1.3, "HISS": -1.2, "HSE06, relaxed": -1.2}, "range_in_decades": 0.6, "H's_rate_over_D's": 1.5}, "250 °C": {"prefactor_THz": 40.0, "log10_of_the_rate_per_second": {"r²SCAN": 2.7, "HSE06": 3.0, "DD-PBE0": 3.0, "HISS": 3.0, "HSE06, relaxed": 3.1}, "range_in_decades": 0.4, "H's_rate_over_D's": 1.4}, "400 °C": {"prefactor_THz": 41.0, "log10_of_the_rate_per_second": {"r²SCAN": 5.1, "HSE06": 5.4, "DD-PBE0": 5.4, "HISS": 5.4, "HSE06, relaxed": 5.4}, "range_in_decades": 0.3, "H's_rate_over_D's": 1.4}}}]}, {"charge": "−1", "start": {"hydrogen_is": "H on metal", "hydrogen": [{"nearest_O_Å": 2.293, "its_metals": "In at 1.83 Å (5 O), In at 1.84 Å (5 O)", "Bader_charge_e": -0.45}]}, "search": "43 relaxations at neighbouring places, 12 NEBs and 20 saddles", "ionising": "It can give electrons to the conduction band, as it becomes a hydroxyl. In r²SCAN the lowest such way found has its top 0.81 eV over the start. That is only an upper bound, and has no rate, since the band lies well over its true edge at this k-point. That way is lower than any hop that was found at this charge, so in r²SCAN it would probably ionise first.", "hops": [{"hop": "H moves among the metals", "saddles_on_the_way": 1, "H_moves_Å": [3.48], "film's_change": {"furthest_move": "O by 1.10 Å", "move_over_0.5_Å": "1 O and 1 In", "bonds_broken": "2 In–O", "bonds_made": "2 In–O"}, "saddle": {"its_unstable_mode_moves_most": "H", "hydrogen": [{"nearest_O_Å": 2.157, "its_metals": "In at 1.82 Å (5 O), In at 1.94 Å (5 O), In at 2.43 Å (6 O)", "Bader_charge_e": -0.4}], "atoms_within_3.5_Å_of_the_moving_H_xyz": "H 0.00 0.00 0.00; In 1.34 -0.76 0.98; In 0.64 1.15 -1.43; O -0.77 -1.02 1.74; O -1.29 1.69 -0.65; O 1.64 -0.72 -1.41; In -2.07 0.53 1.17; O 1.76 1.97 0.18; O -0.60 -3.00 -0.57; In 0.58 -2.38 -2.12; O -3.23 -0.39 -0.38; O -0.93 1.63 2.69; In 0.65 2.74 1.72; O -0.53 0.60 -3.23; In -2.62 0.62 -2.19", "imaginary_wavenumber_cm⁻¹": 171}, "end": {"hydrogen_is": "H on metal", "hydrogen": [{"nearest_O_Å": 2.395, "its_metals": "In at 1.88 Å (4 O), In at 2.29 Å (7 O), In at 2.39 Å (5 O)", "Bader_charge_e": -0.46}]}, "end_over_the_start_eV": {"r²SCAN": -0.3, "HSE06": -0.32, "DD-PBE0": -0.32, "HISS": -0.35, "HSE06, relaxed": -0.32}, "barrier_eV": {"r²SCAN": 0.98, "HSE06": 1.01, "DD-PBE0": 1.01, "HISS": 1.1, "HSE06, relaxed": 1.01}, "barrier's_range_across_methods": {"eV": 0.13, "percent_of_their_mean": 12}, "zero-point_change_eV": -0.04, "rates": {"100 °C": {"prefactor_THz": 63.0, "log10_of_the_rate_per_second": {"HSE06": 0.1, "DD-PBE0": 0.2, "HISS": -1.1, "HSE06, relaxed": 0.2}, "range_in_decades": 1.3, "H's_rate_over_D's": 1.2}, "250 °C": {"prefactor_THz": 56.0, "log10_of_the_rate_per_second": {"HSE06": 4.0, "DD-PBE0": 4.0, "HISS": 3.1, "HSE06, relaxed": 4.0}, "range_in_decades": 0.9, "H's_rate_over_D's": 1.2}, "400 °C": {"prefactor_THz": 52.0, "log10_of_the_rate_per_second": {"HSE06": 6.1, "DD-PBE0": 6.2, "HISS": 5.4, "HSE06, relaxed": 6.2}, "range_in_decades": 0.7, "H's_rate_over_D's": 1.1}}, "notes": ["At the saddle, in r²SCAN, the highest filled level lies over the conduction edge or within 0.3 eV of it, so in a larger cell the band may take its electrons."]}]}], "note_on_the_runs": "A run of rough relaxations has up to four, with the time of all and the steps of the longest.", "run_times": ["rough r²SCAN relaxations of a search, in our DFT code, 17 runs (151 atoms): 194 to 830 s each on 4 vCPUs (AMD EPYC, Intel Xeon).", "rough r²SCAN bands, with their saddles and descents, in our DFT code, 40 runs (151 atoms): 120 to 5,162 s each on 4 vCPUs (AMD EPYC, Intel Xeon).", "r²SCAN saddle search and single point, in our DFT code, 5 runs (151 atoms): 155 to 405 s each on 8 vCPUs (AMD EPYC, Intel Xeon).", "single points in HSE06, DD-PBE0, HISS, with the search for lower states, in our DFT code, 7 runs (151 atoms): 602 to 1,001 s each on 16 vCPUs (AMD EPYC, Intel Xeon).", "HSE06 saddle search and single point, in our DFT code, 4 runs (151 atoms): 563 to 1,811 s each on 16 vCPUs (AMD EPYC, Intel Xeon).", "r²SCAN relaxation and single point, in our DFT code, 4 runs (151 atoms): 162 to 236 s each on 8 vCPUs (AMD EPYC, Intel Xeon).", "HSE06 relaxation and single point, in our DFT code, 4 runs (151 atoms): 349 to 524 s each on 16 vCPUs (AMD EPYC, Intel Xeon).", "the whole cell's rough r²SCAN force constants, by finite differences, in our DFT code, 6 runs (151 atoms): 137 to 168 s each on one H100.", "single points in HSE06, DD-PBE0, HISS, with the search for lower states, in our DFT code (151 atoms): 1,343 s on 32 vCPUs (AMD EPYC)."]}